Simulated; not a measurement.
{"formula": "Ca2(OH)2BrCl", "space_group": "P3m1", "property": "spin–orbit splittings at the band edges", "method": {"name": "r²SCAN with spin–orbit coupling", "program": "dft", "known_error": "In our tests on 11 semiconductors with no atom heavier than tellurium, r²SCAN's split-off energies were typically 5% under the measured ones (in Carrier and Wei, arXiv:cond-mat/0403409), while its gaps are usually too narrow, and its spin splittings have had only one test against measurement (Sakano et al., arXiv:1205.3005)."}, "notes": ["The bands, and so the gap, were made self-consistent with spin–orbit coupling, with no atom moved.", "The remaining notes are on the crystal's structure and ground state.", "The gap in r²SCAN is typically 20 to 30% too narrow, by our tests."], "values": {"r²SCAN_gap_without_the_coupling_eV": 5.19, "r²SCAN_gap_with_the_coupling_eV": 5.03, "valence_top_at": "Γ", "conduction_bottom_at": "Γ", "valence_spin_splitting_meV": 0, "valence_spin_splitting_coefficient_α_eV_Å": "under 0.05", "conduction_spin_splitting_meV": 0, "conduction_spin_splitting_coefficient_α_eV_Å": "under 0.05"}, "structure": {"cell": {"a": 3.898, "c": 10.09}, "sites": [["Ca", "1a", 0, 0, 0], ["Ca", "1b", "1/3", "2/3", 0.4823], ["O", "1c", "2/3", "1/3", 0.4199], ["O", "1c", "2/3", "1/3", 0.9367], ["H", "1c", "2/3", "1/3", 0.3241], ["H", "1c", "2/3", "1/3", 0.8408], ["Br", "1a", 0, 0, 0.6789], ["Cl", "1b", "1/3", "2/3", 0.1781]], "relaxed_in": "r²SCAN", "starting_structure": "a calculated one from the Open Quantum Materials Database"}, "ground_state": {"method": "r²SCAN", "program": "dft", "energy_above_hull_meV_per_atom": 1, "magnetic_order": "none"}, "notes_on_the_results": {"notes": ["Without the coupling, neither edge is a threefold level that lies clear of the other bands, so no split-off energy is given.", "Spins at the valence edge: the band's two branches lie within 1 meV of each other. Near Γ they have no splitting that is linear in k, or one with a coefficient under 0.05 eV Å.", "Spins at the conduction edge: the band's two branches lie within 1 meV of each other. Near Γ they have no splitting that is linear in k, or one with a coefficient under 0.05 eV Å."]}, "run_times": {"this_property": ["r²SCAN+SOC single point with band energies (8 atoms, 72 k-points, with a search for the band edges over many further k-points): 13 s on 16 vCPUs (AMD EPYC)."]}}